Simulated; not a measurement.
{"formula": "Cs6PdSb2", "space_group": "R-3m", "property": "Mössbauer parameters", "of": {"nucleus": "121Sb"}, "method": {"name": "r²SCAN+rVV10", "program": "dft", "known_error": "In our tests its isomer shifts missed 16 measured ones by 0.5 mm/s on average, and its quadrupole couplings missed 83 measured ones of various elements, three of them Sb's, by 10% in the median."}, "notes": ["The parameters are for atoms at rest. Velocities are for the γ ray of 37.13 keV. The coupling is eQVzz, for the ground level's tabulated quadrupole moment Q of −543 mb (Stone, IAEA, INDC(NDS)-0833, 2021).", "The isomer shift is against InSb, from the density at the nucleus by a straight line that is fitted to the measured shifts of 16 sites. In our tests that line put InSb itself at +0.47 mm/s, and not at zero. How well it ranks similar crystals hasn't been tested.", "Spin–orbit coupling is left out, which can move the gradients at and beside Sb. In our tests it moved some heavy elements' by next to nothing, and Bi's in Bi₂Se₃ by over half."], "caution": "The crystal's structure or ground state is in some doubt; see the notes after the results.", "structure": {"cell": {"a": 6.4, "c": 33.614}, "sites": [["Cs", "6c", 0, 0, 0.1939], ["Cs", "6c", 0, 0, 0.3079], ["Cs", "6c", 0, 0, 0.4216], ["Pd", "3a", 0, 0, 0], ["Sb", "6c", 0, 0, 0.0801]], "relaxed_in": "r²SCAN+rVV10", "starting_structure": "a guess, made by putting other elements into a known structure and scaling its cell"}, "values": {"sites": {"Sb": {"isomer_shift_mm_per_s": 1.0, "quadrupole_coupling_mm_per_s": -2.5, "Vzz_1e21_V_per_m2": 5.71, "asymmetry": 0, "Vzz_axis": "along c (towards a neighbouring Pd)"}}}, "ground_state": {"method": "r²SCAN+rVV10", "program": "dft", "energy_above_hull_meV_per_atom": 55, "magnetic_order": "none"}, "notes_on_the_results": {"notes": ["By Löwdin's projections, Sb's valence shell holds 1.58 s and 3.83 p electrons, of which the p orbital along the axis of Vzz holds 1.24 electrons, and the two across it 1.30 each on average. These counts move charge from anions to cations, so they compare only between sites with like neighbours, and to about 0.03 electron. In our tests an imbalance of under 0.2 electron followed the gradient poorly. In a few test crystals an s electron was worth about −19 mm/s of shift, and a p electron +1.", "The remaining notes are on the crystal's structure and ground state.", "The ground state's bands, in r²SCAN+rVV10, touch or overlap only slightly, and that functional can close a real gap."]}, "run_times": {"this_property": ["r²SCAN+rVV10 single point with electric field gradients, 2 runs (9 atoms): 15 s (500 k-points) and 28 s (1,323 k-points) on 16 vCPUs (Intel Xeon).", "r²SCAN+rVV10 single point (9 atoms, 256 k-points): 10 s on 16 vCPUs (Intel Xeon).", "Together these used 14 vCPU-minutes."]}}